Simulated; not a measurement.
{"formula": "ErIrSi", "space_group": "Pnma", "property": "electric field gradients and quadrupole couplings", "method": {"name": "r²SCAN", "program": "our DFT code", "known_error": "These runs use's own PAW data, which differ from the ground state's."}, "notes": ["The gradients are for atoms at rest. Vzz is the tensor's principal value of largest size. A coupling is the size of eQVzz/h, for the isotope's tabulated quadrupole moment Q (Stone, IAEA, INDC(NDS)-0833, 2021).", "Spin–orbit coupling is left out, which can move the gradients at and beside Ir. In our tests it moved some heavy elements' by next to nothing, and Bi's in Bi₂Se₃ by over half.", "In our tests on five metals of lanthanides with 4f in the core, each relaxed in both codes, our DFT code's and VASP's gradients at atoms other than the lanthanide and Pt differed by up to a quarter, and small ones and their asymmetries by more.", "Any hyperfine field from the 4f moments of Er is left out.", "The remaining notes are on the crystal's structure and ground state.", "Er is calculated as trivalent, with its 4f electrons held in the core, so their moment and levels are left out. Its PAW file is pslibrary's, regenerated with an added f projector that was set by agreement with VASP.", "The ground state's values with spin–orbit coupling are our DFT code's without it, plus the changes that VASP finds in r²SCAN, since our DFT code can't add it with our PAW files that hold 4f electrons in the core."], "caution": "Some of these results are doubtful; see the notes after them.", "structure": {"cell": {"a": 6.773, "b": 4.192, "c": 7.372}, "sites": [["Er", "4c", 0.0017, 0.25, 0.188], ["Ir", "4c", 0.1569, 0.25, 0.566], ["Si", "4c", 0.2976, 0.25, 0.8891]], "relaxed_in": "r²SCAN", "starting_structure": "a measured one from the Crystallography Open Database"}, "values": {"sites": {"Er": {"Vzz_1e21_V_per_m2": null}, "Ir": {"Vzz_1e21_V_per_m2": -14.9, "asymmetry": 0.91, "Vzz_axis": "at 69° to its shortest bond (to Si)", "isotope": "191Ir", "quadrupole_coupling_size_MHz": 295, "highest_NQR_line_MHz": 166}, "Si": {"Vzz_1e21_V_per_m2": 1.94, "asymmetry": 0.11}}}, "ground_state": {"method": "r²SCAN", "program": "our DFT code", "energy_above_hull_meV_per_atom": 0, "magnetic_order_without_4f_moments": "none"}, "notes_on_the_results": {"notes": ["In 10²¹ V/m², Vzz comes out as −7.04 (asymmetry 0.58) at Er. That isn't given as a value, since the 4f electrons are frozen as a round shell, which leaves out their own gradient.", "By Löwdin's projections in our DFT code, Ir's d orbitals hold 8.05 electrons, and dxy + dx²−y² − (dxz + dyz)/2 − dz² is −0.04, with z along the axis of Vzz. These counts move charge from anions to cations, so they compare only between sites with like neighbours, and to about 0.03 electron. A positive imbalance makes Vzz more positive, but uneven p orbitals, which aren't counted, often outweigh it.", "The gradient at Ir is less sure than the known error says.", "At Si, a coarser mesh of k-points may change the gradient by up to a quarter, or by 0.04 × 10²¹ V/m² where it is small.", "Where the asymmetry is near 1, Vzz's sign and axis say little."]}, "run_times": {"this_property": ["Our DFT code, r²SCAN single point with electric field gradients (12 atoms, 924 k-points): 58 s on 4 vCPUs (Intel Xeon).", "Our DFT code, r²SCAN single point with electric field gradients on a coarser k-mesh as a check (12 atoms, 450 k-points): 47 s on 4 vCPUs (Intel Xeon).", "Our DFT code, r²SCAN single point (12 atoms, 450 k-points): 14 s on 16 vCPUs (AMD EPYC).", "Together these used 11 vCPU-minutes."]}}